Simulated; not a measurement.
{"formula": "C32H40N2S2", "space_group": "P-1", "property": "refractive index and optical absorption", "method": {"name": "r²SCAN+rVV10 by independent particles, moved to HSE06's gap, without excitons, local fields, phonons or spin–orbit coupling", "program": "dft", "known_error": "In our tests on three crystals of molecules or rare-gas atoms the refractive index was 6 to 9% too high, partly because their relaxed cells are denser than the measured ones."}, "notes": ["Local fields, which are strong in a molecule or a molecular ion, would lower the index most along its bonds, and can halve the birefringence.", "The onsets rest on HSE06's gap, which is too narrow in such crystals, and leave out excitons, which lower a real edge and so take back much of that error, or reverse it. In our two tests, that gap lay 0.3 and 0.4 eV above the measured edge of absorption.", "Coordinates of k are in the reciprocal axes of the conventional cell."], "caution": "Some of these results are doubtful; see the notes after them.", "structure": {"cell": {"a": 5.787, "b": 10.785, "c": 11.81, "alpha": 65.13, "beta": 85.1, "gamma": 82.45}, "sites": [["C", "2i", -0.0008, 0.2437, 0.0518], ["C", "2i", 0.0376, 0.6574, 0.0688], ["C", "2i", 0.0985, 0.5491, 0.7417], ["C", "2i", 0.1062, 0.4541, 0.3291], ["C", "2i", 0.114, 0.3423, 0.4617], ["C", "2i", 0.1214, 0.4388, 0.8723], ["C", "2i", 0.1365, 0.0326, 0.3181], ["C", "2i", 0.1973, 0.2426, 0.1123], ["C", "2i", 0.2387, 0.963, 0.4352], ["C", "2i", 0.249, 0.1439, 0.2385], ["C", "2i", 0.3115, 0.4301, 0.9417], ["C", "2i", 0.3175, 0.3469, 0.5328], ["C", "2i", 0.3262, 0.2394, 0.667], ["C", "2i", 0.4295, 0.021, 0.4468], ["C", "2i", 0.4591, 0.8659, 0.1314], ["C", "2i", 0.4668, 0.7555, 0.2642], ["H", "2i", -0.0149, 0.0019, 0.2927], ["H", "2i", 0.0505, 0.6478, 0.4876], ["H", "2i", 0.0879, 0.6497, 0.7455], ["H", "2i", 0.0977, 0.5546, 0.3325], ["H", "2i", 0.1263, 0.8298, 0.9015], ["H", "2i", 0.1271, 0.2413, 0.4588], ["H", "2i", 0.1917, 0.6555, 0.1157], ["H", "2i", 0.1746, 0.8735, 0.51], ["H", "2i", 0.164, 0.2521, 0.7184], ["H", "2i", 0.2613, 0.5422, 0.6885], ["H", "2i", 0.27, 0.4423, 0.2788], ["H", "2i", 0.3104, 0.4497, 0.5316], ["H", "2i", 0.3356, 0.1367, 0.6678], ["H", "2i", 0.3043, 0.8679, 0.0836], ["H", "2i", 0.3056, 0.7675, 0.3162], ["H", "2i", 0.3877, 0.1497, 0.9238], ["H", "2i", 0.437, 0.5056, 0.9018], ["H", "2i", 0.4813, 0.333, 0.483], ["H", "2i", 0.4574, 0.9674, 0.1312], ["H", "2i", 0.4753, 0.6535, 0.2638], ["N", "2i", 0.3504, 0.3363, 0.057], ["S", "2i", 0.4863, 0.1612, 0.3089]], "relaxed_in": "r²SCAN+rVV10", "starting_structure": "a measured one from the Crystallography Open Database"}, "values": {"refractive_index_at_long_wavelengths": 1.9, "electronic_permittivity": 3.6, "refractive_index_at_589_nm": 2.18, "refractive_index_at_589_nm_by_polarisation": {"at 41° from b": 1.6, "at 36° from a": 1.92, "at 39° from c": 2.83}, "birefringence_at_long_wavelengths": 0.626, "birefringence_at_589_nm": 1.232, "abbe_number": null, "onset_of_direct_absorption_at_1_per_μm_eV": 2.41, "onset_above_band_gap_eV": 0.0, "onset_of_direct_absorption_at_10_per_μm_eV": 2.43, "direct_absorption_at_589_nm_per_μm": 0, "efficiency_of_an_ideal_solar_cell_0.5_μm_thick_by_direct_absorption_percent": 12.8}, "ground_state": {"method": "r²SCAN+rVV10", "program": "dft", "energy_above_hull_meV_per_atom": 115, "magnetic_order": "none"}, "notes_on_the_results": {"notes": ["Every transition is moved up by 0.53 eV, which makes the least direct gap 2.41 eV, as in HSE06. That is also its band gap.", "The transition across r²SCAN+rVV10's least direct gap, at the zone-boundary point k = (0.5, 0.5, 0), is allowed: its Kane energy 2|p|²/m is 1.92 eV, as a mean over polarisations.", "Some polarisation reaches 1 per μm at 2.41 eV, but from 3.23 to 3.42 eV none does, and only at 4.79 eV do they all. The first polarisation lies at 43° from c and the last at 44° from b, 84° apart. In between, the strongest absorption falls back to 0.00 per μm, at 3.23 eV.", "Up to 9 eV, the mean ε₂, smoothed by 0.1 eV, has peaks of 4.8 at 2.7 eV, 0.74 at 4.1 eV, 1.7 at 4.6 eV and 1.9 at 6.4 eV.", "The mean index rises by 0.4270 from 656 to 486 nm, for an Abbe number of 2.8, which doesn't count, since the crystal absorbs at or near those wavelengths.", "Sunlight (AM1.5G) offers 7.4 mA/cm² above the band gap of 2.41 eV, of which a film 500 nm thick on a mirror, with no reflection at its front, absorbs 6.6. With only the radiative loss of a perfect absorber with that gap, a film's efficiency would be 12.8%.", "A weaker band lies below the main absorption, and the onset at 1 per μm may be either's.", "The remaining notes are on the crystal's structure and ground state.", "Its volume ends 6% smaller than in the measured structure from which it began. The calculation leaves out thermal and zero-point expansion.", "In our tests on crystals of molecules, so narrow a gap in r²SCAN+rVV10 was typically 25 to 40% narrower than HSE06's, which may itself be too narrow."]}, "run_times": {"this_property": ["HSE06 single point with band energies (76 atoms, 16 k-points, bands at 4 k-points): 40 s on 32 vCPUs (Intel Xeon).", "r²SCAN+rVV10 single point with independent-particle optics (76 atoms, 30 k-points, 265 bands, k·p interpolation between the k-points): 73 s on 16 vCPUs (Intel Xeon).", "r²SCAN+rVV10 single point with independent-particle optics (76 atoms, 30 k-points, 1 k-point for the optics, 96 empty bands): 63 s on 16 vCPUs (Intel Xeon).", "Together these used 58 vCPU-minutes."]}}